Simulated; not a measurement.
{"formula": "Li2SeBr6", "space_group": "P-31m", "property": "Bader charges", "method": {"name": "r²SCAN+rVV10, with Bader's analysis of the density", "program": "our DFT code", "known_error": "In our tests on over 100 crystals, our DFT code's and VASP's mean charges of an element differed by 0.01 e in the median, and by about 0.3 e at most, in perchlorates, where our DFT code's match a calculation with all the electrons."}, "notes": ["A Bader charge is not an oxidation state: in a salt it's usually smaller, and in an alloy it also counts how the atoms share the space.", "Our own script averages the atoms' charges, and gives any maximum of the density on a bond between two like atoms of a non-metal or metalloid to those atoms.", "The remaining notes are on the crystal's structure and ground state.", "The gap of a halide in r²SCAN+rVV10 is typically 25 to 35% too narrow, by our tests."], "caution": "The crystal's structure or ground state is in some doubt; see the notes after the results.", "values": {"mean_charges_e": {"Li": 0.9, "Se": 0.87, "Br": -0.45}, "mean_basin_volumes_Å3": {"Li": 3.7, "Se": 15.7, "Br": 35.1}}, "structure": {"cell": {"a": 6.572, "c": 6.267}, "sites": [["Li", "2c", "1/3", "2/3", 0], ["Se", "1a", 0, 0, 0], ["Br", "6k", 0.3212, 0, 0.2396]], "relaxed_in": "r²SCAN+rVV10", "starting_structure": "a calculated one, made by putting other elements into a structure from the Materials Project or the Crystallography Open Database and relaxing it with the learned potential PET-OMat"}, "ground_state": {"method": "r²SCAN+rVV10", "program": "our DFT code", "energy_above_hull_meV_per_atom": 5, "magnetic_order": "none"}, "notes_on_the_results": {"notes": ["The remaining notes are on the crystal's structure and ground state.", "The crystal lies 5 meV per atom above another structure of this formula, one from our own calculations in space group R-3."]}, "run_times": {"this_property": ["Our DFT code, r²SCAN+rVV10 single point with Bader charges (9 atoms, 192 k-points): 39 s on 4 vCPUs (Intel Xeon)."]}}